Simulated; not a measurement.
{"formula": "YZn3", "space_group": "Pmmn", "property": "relaxed structure and formation energy", "method": {"name": "r²SCAN", "program": "dft", "known_error": "On alloys and other crystals with few anions or none in our tests, it missed measured formation enthalpies by 0.05 eV per atom and volumes by 1.5% on average. Its competing phases and elements may have used any of our builds. Put on one zero, their energies agreed within 0.13 meV per atom in nine of ten, but about one magnetic run in fifty ended in another state."}, "notes": ["A learned potential took the relaxation's first steps, and DFT finished it. No distortion of lower symmetry was looked for, except any that an order of spins or orbitals brings, so the crystal may be unstable against one.", "The hull is built from a list of measured and predicted phases of these elements, in the same method. Most of those were relaxed by a learned potential and then loosely by DFT, which in a few left the potential's cell as it was.", "In our tests the cohesive energies of 22 transition metals missed by 0.4 eV per atom on average, and a compound carries its elements' errors in proportion.", "The states at the Fermi level are averaged over about 0.1 eV.", "A label such as Zn1 counts that element's sites, in the structure's order.", "The formation energy is relative to hcp Y (ferromagnetic in r²SCAN, unlike the real metal; the moments lower that metal by about 40 meV per Y atom) and hcp Zn."], "values": {"formation_energy_eV_per_atom": -0.373, "energy_above_hull_meV_per_atom": 33, "cohesive_energy_eV_per_atom": 2.51, "band_gap_eV": 0.0, "states_at_fermi_level_per_eV_per_atom": 0.51, "unenhanced_sommerfeld_coefficient_mJ_per_K2_per_mol_of_atoms": 1.2, "density_g_per_cm3": 6.42, "volume_Å3_per_atom": 18.44, "magnetic_order": "none", "dimensions_of_bonding": 3, "is_polar": false, "nearest_neighbours_Å": {"Zn–Zn": 2.6, "Y–Zn": 3.06}, "neighbours": {"Y": "12 Zn at 3.06 to 3.47 Å", "Zn1": "6 Zn (2 at 2.60 and 4 at 2.61 Å) and 4 Y (2 at 3.08 and 2 at 3.09 Å)", "Zn2": "7 Zn at 2.60 to 3.00 Å and 4 Y (2 at 3.06, 1 at 3.15 and 1 at 3.47 Å)"}, "shortest_distances_of_other_pairs_Å": {"Y–Y": 3.79}, "lowest_mixture_of_other_formulas": [{"formula": "Y3Zn11", "space_group": "Immm", "share_of_atoms": 0.7, "formation_energy_eV_per_atom": -0.381, "structure_is_from": "the Materials Project"}, {"formula": "YZn2", "space_group": "Imma", "share_of_atoms": 0.3, "formation_energy_eV_per_atom": -0.453, "structure_is_by_analogy": true}], "energy_above_that_mixture_meV_per_atom": 29}, "measured": ["Measured on YZn3 (Pnma): formation enthalpy -160 kJ/mol (give or take 0.02, extrapolated from higher temperatures, at 298 K, from the vapour pressure of zinc).", "Measured on YZn3 (Pnma): formation enthalpy -158.2 kJ/mol (powder, 298 K, zinc vapour pressure by dew point).", "Measured on YZn3 (Pnma): volume 18.62 Å³/atom (diffraction)."], "structure": {"origin_choice": 2, "cell": {"a": 4.242, "b": 5.799, "c": 5.995}, "sites": [["Y", "2a", 0.25, 0.25, 0.1], ["Zn", "2b", 0.25, 0.75, 0.2737], ["Zn", "4e", 0.25, 0.0087, 0.6289]], "relaxed_in": "r²SCAN", "before_relaxation": {"source": "a calculated one from the Alexandria database", "space_group": "Pmmn", "origin_choice": 2, "cell": {"a": 4.294, "b": 5.832, "c": 6.055}, "sites": [["Y", "2a", 0.25, 0.25, 0.0983], ["Zn", "2b", 0.25, 0.75, 0.2674], ["Zn", "4e", 0.25, 0.005, 0.6313]]}}, "notes_on_the_results": {"notes": ["The crystal lies 33 meV per atom above another structure of this formula, a measured one (COD 2106397) in space group Pnma. That structure has a formation energy of −0.407 eV per atom and 18.0 Å³ per atom, and is listed with 16 atoms in its primitive cell. On its own mesh of k-points, that structure's gap is zero in r²SCAN.", "No lower state came from starting with parallel or opposed spins."]}, "run_times": {"relaxation_and_ground_state": ["The learned potential PET-MAD, first guess at the structure, which DFT may not use (8 atoms): 15 s on 4 vCPUs (AMD EPYC).", "r²SCAN single point, 10 runs (8 atoms): from 10 s (210 k-points, light settings) to 32 s (210 k-points, spin-polarised, light settings) on 4 vCPUs (Intel Xeon), summing to 3.1 min.", "r²SCAN single point, 4 runs (16 atoms, spin-polarised, light settings): from 9 s to 13 s (both of those: 120 k-points) on 16 vCPUs (Intel Xeon), summing to 44 s.", "r²SCAN relaxation, 2 runs (8 atoms): 9 s (576 k-points, 5 steps) and 11 s (250 k-points, 6 steps) on 16 vCPUs (Intel Xeon).", "r²SCAN single point with band energies (8 atoms, 300 k-points, bands at 275 k-points): 12 s on 16 vCPUs (Intel Xeon).", "Together these used 34 vCPU-minutes."]}}